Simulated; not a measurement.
{"fragment": "CNH2", "formula": "CH2N", "face": "θ-CuAl₂(001)", "about": "Part of a network of reactions for the thermal atomic layer deposition of CuAl2 on itself. The slab was cut from the crystal at rev-vdW-DF2's lattice (a = 6.044, c = 4.870 Å), and is 7.1 Å thick, with its lowest 55% of atoms held and Al outermost. In rev-vdW-DF2 it had the lowest surface energy of 29 endings of 9 low-index faces that aren't polar, each in its smallest cell, at chemical potentials midway between those of the film's equilibria with its two neighbouring solids. In rev-vdW-DF2's tests of this slab with Cl, CO and an adatom, a finer k-mesh than the energies' moved an energy of adsorption by up to 0.07 eV (5.8%), a wider cell (where the site was the same) by 0.02 eV (1.8%), and more held layers by 0.10 eV (8.0%), where the percentages are of those energies' mean size. The film is taken to be this form of the crystal, though it may grow in another, or be amorphous.", "method": "Plane-wave PAW DFT. rev-vdW-DF2 made the structures and vibrations, from starts that learned potentials proposed, and r²SCAN+rVV10, optB88-vdW and RPBE are single points on those structures. optB88-vdW is close kin to rev-vdW-DF2, so their agreement shows little, and RPBE has no dispersion, so it binds large fragments too weakly. A star marks what is adsorbed. Each fragment is alone in its cell on a clean face, where a film that grows is crowded and rough. Energies are electronic, with no zero-point energy unless they say so. The slab is Al64Cu24, with its lowest 48 atoms held, in a cell of 1.46 nm² by 22.5 Å, with a dipole correction. Its k-mesh is 3×3 for structures and 3×3 for energies, which are extrapolated from a Gaussian smearing of 0.2 eV. Each energy had a search for lower electronic states. rev-vdW-DF2's also tested for a magnet, and the other methods have spin only where it found one. Free molecules and solids were relaxed in rev-vdW-DF2 too, in cells and meshes of their own, and each method has one cutoff for them and the slab. Atoms count as bonded within 1.22 times the sum of their covalent radii plus 0.1 Å, and hollows of different stacking aren't told apart. Wavenumbers are with the slab held still, so by the reduced mass the stretch of a bond to one of its atoms is too low, by up to about half where that atom is much the lighter.", "search": "The learned potential PET-MAD relaxed 40 starts, which were made by docking it at random sites. It then tried 16 changes to the lowest. Another learned potential relaxed 96 more starts. DFT relaxed 5 of the proposed structures.", "known_errors": ["Against 9 binding energies of H, O and small molecules on Ru, Rh and Ir, derived from measurements, the mean absolute error was 0.33 eV (29% of the mean size) in rev-vdW-DF2, 0.49 (43%) in r²SCAN+rVV10, 0.33 (29%) in optB88-vdW and 0.29 (25%) in RPBE. In rev-vdW-DF2, all of them were too strong. RPBE's error is mostly that of NH₃ and two alkanes, which it binds too weakly or not at all. In rev-vdW-DF2, 7 differences between them of over 0.2 eV (0.61 on average) were 25% off, and 100% had the right sign. So rev-vdW-DF2 missed our pass mark (0.2 eV and 25%, with differences under 50% off and 85% right in sign). Trends between faces are barely tested. No measured case had a halogen, a precursor or a large ligand, or was on Mo or a compound.", "A random 75 early fragments were searched again, about three times as hard and from another seed. In rev-vdW-DF2 that found a state over 0.1 eV lower (3% of a mean formation energy) in 6 of them, by at most 0.8 eV. The larger ones among them had had about 50 to 65 starts on PET-MAD, where later ones have 112."], "formation_energy_eV": {"reaction": "CH4(g) + NH3(g) → CNH2* + 2.5 H2(g)", "rev-vdW-DF2": 1.72, "r²SCAN+rVV10": 1.87, "optB88-vdW": 1.62, "RPBE": 2.29, "range": "0.67 eV, 36% of their mean size (0.25 eV without RPBE)", "signs": "agree"}, "in_rev-vdW-DF2": {"bonded": "C to 3 Al; N to 1 Al", "bonds_to_the_slab_Å": {"C1–Al(s)": [1.94, 1.99, 2.06], "N2–Al(s)": [2.03]}, "own_bonds_Å": {"C1–N2": 1.49, "N2–H3": 1.02, "N2–H4": 1.02}, "bader_charge_e": -2.08, "bader_charges_e": {"C1": -1.64, "N2": -1.18, "H3": 0.37, "H4": 0.37}, "work_function_eV": {"clean": 4.06, "with_it": 3.71}, "largest_move_of_a_slab_atom_Å": 0.57, "poses_and_their_eV_above_it_on_the_structures_mesh": [["C to 3 Al; N to 1 Al", 0.0], ["C to 3 Al", 0.05], ["C to 3 Al; N to 1 Al", 0.12], ["C to 2 Al and 1 Cu; N to 1 Al", 0.27]], "structure_Å": "C1 0.00 0.00 1.24; N2 1.19 -0.33 2.08; H3 1.60 0.46 2.58; H4 1.05 -1.10 2.74; Al(s) 1.62 -0.60 0.12; Al(s) -1.21 -1.29 0.35; Al(s) -0.50 1.56 0.21"}, "run_times": ["a search for a fragment's poses with the learned potential PET-MAD (92 atoms): 140 s on 16 vCPUs (AMD EPYC).", "relaxations with a learned potential, and not DFT (92 atoms): 10 s on one shared H100.", "rev-vdW-DF2 relaxation of a slab, 6 runs (88 to 92 atoms): 45 to 141 s each on 16 vCPUs (AMD EPYC).", "rev-vdW-DF2 single point on a slab, with a search for lower electronic states, 4 runs (88 to 92 atoms): 23 to 292 s each on 16 vCPUs (AMD EPYC).", "r²SCAN+rVV10 single point on a slab, with a search for lower electronic states, 2 runs (88 to 92 atoms): 96 to 152 s each on 16 vCPUs (AMD EPYC).", "optB88-vdW single point on a slab, with a search for lower electronic states, 2 runs (88 to 92 atoms): 29 to 55 s each on 16 vCPUs (AMD EPYC).", "RPBE single point on a slab, with a search for lower electronic states, 2 runs (88 to 92 atoms): 28 to 55 s each on 16 vCPUs (AMD EPYC).", "rev-vdW-DF2 force constants of an adsorbate by finite differences in the DFT code (92 atoms): 775 s on 16 vCPUs (AMD EPYC)."]}